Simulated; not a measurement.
{"formula": "NaSrZn2F8", "space_group": "I-4", "property": "orbital make-up of the electronic states", "method": {"name": "r²SCAN, with Löwdin's projections of the states", "program": "our DFT code", "known_error": "In our tests on 61 crystals, our DFT code and VASP agreed within 0.05 eV on a centre and 1 point on a share nine times in ten, but another choice of orbitals often changes a share by 10 to 60% of itself, and typically moves a centre by 0.1 eV, or by 0.3 for an early metal's d and 0.7 for a metal's p."}, "notes": ["Our DFT code projects the states on free atoms' orbitals, made orthogonal by Löwdin's method, and our own script averages over energy, so counts and shares are approximate.", "A shell's centre is the mean energy of the middle 80% of its filled states, over all its element's atoms, and its marks are the means around their 10% and 90% points. Its count includes its share of the bonds, so a formally empty shell has one too.", "What a shell has below the lowest energy that is counted, as in the 2s bands of N, O and F, is left out, so its count can be short.", "In our tests against measurement (in arXiv:1505.05245 and arXiv:2007.11150), r²SCAN put the d states of Zn and Cd 1.6 to 3.2 eV too high.", "Energies are from the Fermi level, and states are counted down to −12 eV, or −17 for Zn 3d. A shell may have gaps between its marks, so its centre is a mean and needn't be a level. Weight in a distant band can pull a mark far out, and the centre too.", "Densities of states are of both spins, and are converged to about 5%, except beside narrow peaks and in dips. Those at the Fermi level are averaged over about 0.1 eV, so beside a steep edge they take in its tail.", "The rest of the states lies in shells that aren't named, such as most elements' outer s, or in no orbital, as between the atoms. Most metals' empty p shells aren't projected on, so their neighbours' counts and shares take in part of that weight.", "The empty d shell of Sr is projected on for the shares, and not for the counts.", "The d shell of Sr is wide enough to take in part of the neighbours' states, so its weight at the Fermi level can be too high.", "The remaining notes are on the crystal's structure and ground state.", "Without a U, r²SCAN can turn an insulating oxide or halide with moments into a metal.", "r²SCAN can give a metal moments that are too large, or that the real one lacks, and can choose the wrong order."], "structure": {"cell": {"a": 5.433, "c": 11.035}, "sites": [["Na", "2a", 0, 0, 0], ["Sr", "2c", 0, 0.5, 0.25], ["Zn", "2b", 0, 0, 0.5], ["Zn", "2d", 0, 0.5, 0.75], ["F", "8g", 0.1666, 0.2477, 0.8317], ["F", "8g", 0.1762, 0.7505, 0.421]], "relaxed_in": "r²SCAN", "starting_structure": "a calculated one from the Alexandria database"}, "values": {"filled_shells": {"Zn 3d": {"electrons_per_atom": 9.8, "centre_eV": -3.52, "lower_mark_eV": -4.5, "upper_mark_eV": -0.8}, "F 2p": {"electrons_per_atom": 5.7, "centre_eV": -1.67, "lower_mark_eV": -3.9, "upper_mark_eV": -0.6}}, "states_at_the_fermi_level_per_eV_per_atom": 0.67, "mean_states_per_eV_per_atom_in_ranges_from_the_fermi_level": {"−1.5 to 0 eV": 1.65, "−0.3 to 0 eV": 0.27, "0 to 0.3 eV": 0.29, "0 to 1.5 eV": 0.057}, "shares_at_the_fermi_level_percent": {"F 2p": 71, "Zn 3d": 27, "the rest": 1}, "states_at_the_fermi_level_per_eV_per_atom_of_its_element": {"Sr 4d": 0.034, "Zn 3d": 1.1, "F 2p": 0.72}}, "ground_state": {"method": "r²SCAN", "program": "our DFT code", "energy_above_hull_meV_per_atom": 74, "magnetic_order": "ferromagnetic", "kind_of_order_is_decided_in_this_method": false}, "notes_on_the_results": {"notes": ["Within 1.5 eV of the Fermi level the density of states, per eV and atom and averaged over about 0.1 eV, is highest (2.61) at −0.70 eV. It stays above half of that from −1.43 to −0.43 eV. Within 1.5 eV of the Fermi level it is lowest (0.000) at the upper end of that range.", "The remaining notes are on the crystal's structure and ground state.", "The ground state's Fermi level lies about 0.2 eV below a gap of about 5.9 eV, with 1 hole between them for every 12 atoms."]}, "run_times": {"this_property": ["Our DFT code, r²SCAN single point with density of states, 2 runs (12 atoms, 7×7×7 k-mesh, 14×14×14 k-mesh for the density of states, spin-polarised): 52 s to 1.7 min each on 16 vCPUs.", "Of these, the runs added for the analysis of the shells (methods run: r²SCAN) used 14 vCPU-minutes.", "Of these, the runs added for the analysis of the Fermi level (methods run: r²SCAN) used 27 vCPU-minutes.", "A calculation may also rest on runs that weren't added for it."]}}